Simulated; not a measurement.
{"material": "amorphous Si₇₈Zr₂₂ oxynitride with 76% N", "nominal_atomic_percent": {"N": 44.97, "O": 14.2, "Si": 31.85, "Zr": 8.98}, "how_its_cells_were_made": "The learned potential PET-MAD-S 1.6 cooled 6 melts of about 98 atoms (starting temperature 3900 to 4100 K) at 86 to 90 K/ps, with its pressure corrected to DFT's, to 45% of their starting temperature, and then to 300 K in a few ps. VASP, in r²SCAN+rVV10 without spin, then relaxed each glass's atoms and volume at 0 K. Springs kept the hot anions from pairing. So fast a quench leaves more disorder than a real glass has, and the composition may really crystallise or unmix.", "cell": "Number 2 of 6. One cell's values scatter about the glass's.", "atoms_in_the_cell": {"N": 44, "O": 14, "Si": 31, "Zr": 9}, "structure": {"method": "A learned potential's quench, last relaxed in r²SCAN+rVV10 by our DFT code.", "cubic_cell_side_angstrom": 10.371, "positions_angstrom": {"N": [[0.66, 0.33, 1.14], [3.47, 0.36, 8.14], [8.03, 1.56, 3.44], [1.06, 1.35, 4.14], [8.78, 8.0, 8.25], [0.21, 3.54, 5.6], [1.34, 1.82, 9.66], [5.97, 4.54, 6.74], [9.62, 8.47, 0.25], [8.69, 0.89, 0.11], [5.34, 0.4, 3.26], [9.55, 0.46, 5.62], [2.8, 2.32, 1.65], [3.8, 7.0, 7.25], [5.78, 3.13, 4.22], [0.35, 3.93, 8.37], [7.54, 10.35, 8.08], [7.15, 4.71, 0.3], [6.54, 7.33, 6.39], [2.34, 4.59, 3.65], [4.71, 6.11, 4.41], [1.36, 1.51, 7.0], [7.25, 5.57, 4.36], [6.45, 2.4, 1.39], [7.26, 2.6, 8.97], [1.49, 5.15, 0.29], [3.29, 10.21, 0.37], [3.93, 1.16, 5.45], [2.17, 7.21, 4.88], [6.79, 10.33, 5.48], [5.07, 4.73, 2.18], [6.68, 8.17, 3.6], [3.74, 6.46, 10.25], [0.5, 9.87, 8.73], [7.68, 2.33, 6.22], [6.87, 7.31, 0.4], [2.54, 9.79, 3.11], [4.7, 8.37, 1.67], [8.57, 5.2, 6.95], [9.71, 7.99, 5.28], [4.51, 8.78, 5.29], [5.24, 8.61, 9.14], [1.87, 9.21, 6.38], [1.81, 7.99, 1.25]], "O": [[5.8, 6.12, 8.66], [5.74, 0.71, 9.86], [1.22, 7.29, 9.05], [10.04, 8.81, 2.88], [4.58, 3.88, 10.14], [8.93, 6.2, 1.93], [10.33, 3.57, 2.87], [9.73, 3.29, 0.5], [3.12, 3.15, 7.76], [0.79, 5.92, 6.7], [7.06, 9.84, 1.42], [5.45, 2.04, 7.18], [10.36, 5.8, 4.22], [9.2, 5.63, 9.77]], "Si": [[7.19, 5.64, 6.08], [5.37, 7.49, 7.77], [8.03, 6.1, 0.6], [10.14, 4.64, 6.9], [8.04, 1.06, 5.07], [5.83, 3.94, 0.9], [2.04, 6.79, 0.02], [3.07, 5.95, 4.26], [4.44, 10.16, 9.46], [10.24, 8.24, 9.04], [5.77, 4.86, 3.73], [3.13, 9.05, 1.7], [5.17, 7.48, 0.24], [10.31, 0.67, 9.9], [5.17, 10.36, 5.0], [5.99, 9.27, 2.45], [0.35, 8.94, 1.4], [3.81, 1.64, 7.06], [3.11, 8.12, 6.09], [0.35, 1.79, 5.62], [1.5, 2.68, 8.23], [6.18, 3.08, 5.91], [0.64, 4.28, 4.08], [7.09, 1.59, 10.35], [0.53, 6.83, 5.4], [6.39, 1.85, 3.02], [5.66, 7.57, 4.83], [7.12, 1.52, 7.66], [2.19, 1.13, 0.61], [1.77, 10.31, 7.65], [0.02, 4.49, 10.03]], "Zr": [[9.61, 1.94, 2.05], [8.55, 7.18, 3.56], [7.41, 4.57, 8.65], [4.02, 5.18, 8.48], [3.02, 1.33, 3.53], [3.05, 4.3, 1.48], [7.7, 9.15, 9.89], [8.29, 9.05, 6.63], [0.8, 9.6, 4.47]]}}, "density": {"method": "The volume that VASP's r²SCAN+rVV10 gave after the learned potential's quench.", "known_error": "It was 4% from the measured density (root mean square) in 45 oxide glasses and dense films.", "g_per_cm3": 3.77}, "thermal_conductivity": {"method": "Calculated by the harmonic theory of Allen and Feldman, in r²SCAN+rVV10 without spin, by our plane-wave PAW DFT code. That relaxed the cell's atoms again at its volume, to 0.003 eV/Å, and found its force constants by perturbation theory, at 500 eV and Γ. They were interpolated to 4×4×4 wavevectors, with the long-ranged forces of the Born charges. A mode's diffusivity sums its couplings to the others by the heat flux, and we gave that sum's delta function a Gaussian's standard deviation of 1.6 meV, which is four spacings of the lower half of the modes. The modes have Bose–Einstein statistics, and the structure is frozen at every temperature. Anharmonicity, the long free paths of sound waves, any electrons' heat and a film's interfaces are left out.", "known_error": "It usually reads low, and it failed its check on films. For about 55 bulk oxide glasses at room temperature, it gave a median 0.8 of the measured value, and 0.65 to 1.1 for eight in ten. About a quarter of those were measured as diffusivities, which we multiplied by our own heat capacities. For 19 oxide and nitride films the median was 0.8 too, but that range was 0.5 to 1.6, and it predicted the changes between one laboratory's films no better than assuming none. In–Zn and In–Ga–Zn oxides read 0.45 to 0.75, and no oxide of Hf or Zr could be checked. Other temperatures are nearly unchecked, and the cold values can be much lower still, as Si₃N₄'s was at 100 K.", "cautions": ["Some of these results are doubtful; see the notes after them."], "at_300_k_w_per_m_k": 1.09, "along_x_y_and_z_at_300_k_w_per_m_k": [1.04, 1.09, 1.14], "by_temperature_w_per_m_k": {"100 K": 0.419, "150 K": 0.658, "200 K": 0.844, "250 K": 0.984, "300 K": 1.09, "400 K": 1.23, "500 K": 1.32, "600 K": 1.37}, "notes_on_the_results": {"cautions": ["In this cell, halving or doubling the Gaussian changes the value at 100 K by 10%."]}}, "dielectric_response": {"method": "Perturbation theory in r²SCAN+rVV10 by our DFT code, on a shifted 2×2×2 mesh, with the ions' part from the harmonic modes at Γ. One soft mode can dominate that part in a cell.", "known_error": "These weren't themselves checked against measurements. In 356 oxide cells both constants were a median 2% above those of a method in VASP, whose static constant erred by about 25% against measured oxides. That one was 1.6 to 1.8 times too high for five of nine films with much La or Zr, and only 0.4 to 0.6 of the four highest measured constants, those of Nb₂O₅, SrTa₂O₆, LaLuO₃ and a bismuth borate.", "electronic_dielectric_constant": 4.7, "static_dielectric_constant": 13.1, "mean_born_charges_e": {"N": -2.65, "O": -2.28, "Si": 3.42, "Zr": 4.71}}, "run_times": ["r²SCAN+rVV10 relaxation, perturbation theory with a field and Allen–Feldman sums in our DFT code (98 atoms): 353 s on 16 vCPUs (AMD EPYC)."]}